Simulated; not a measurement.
{"material": "amorphous Y₆₄Lu₃₆ oxide", "family": "amorphous high-κ oxides", "design": {"base": "Y", "second": "Lu", "second_percent": 36, "third": null, "third_percent": 0, "fourth": null, "fourth_percent": 0, "nitrogen": 0}, "nominal_atomic_percent": {"Lu": 14.4, "O": 60.0, "Y": 25.6}, "method": "One cell of this glass, which learned potentials quenched from the melt and DFT then relaxed. One cell's values scatter about the glass's. Springs kept the hot anions from pairing. So fast a quench leaves more disorder than a real glass has, and the composition may really crystallise or unmix. VASP then calculated the cells in r²SCAN+rVV10 at one k-point, without spin. A cell counts as relaxed if no force is over 0.15 eV/Å. A learned potential proposes how the ions follow a strain or a field, and directions in which it slides are pinned. That can leave one cell's modulus a fifth too high. The moduli are Voigt's averages, an upper bound. Neighbours are counted within 1.32 times the cation's usual distance to its three nearest anions, and their means are over the cations. The mean bond length averages each kind of bond's median. The formation energy is from the elements' crystals and molecules, whose runs had their own cutoff and k-meshes, with no correction. The electrons' responses are plain r²SCAN's. The spectrum is of independent electrons on a finer mesh, with the empty bands raised by HSE06's shift. Tauc's line is fitted where α is 30,000 to 200,000 per cm, and no gap is given where it ends well below the cells' lowest transitions. The index is at 633 nm, from ε∞ in a finite field, with that spectrum's dispersion.", "check_against_measurements": {"summary": "Against measurements on dense films and bulk glasses of oxides and oxynitrides, this method's mean error, and its root-mean-square error in a change, were: density 1% low and 5% (45 cases); Young's modulus 18% low and 21% (29 cases); index 1% high and 3% (34 cases); dielectric constant κ 3% low and 37% (76 cases); Tauc gap 13% low and 23% (31 cases, and 1 with no value). Over amorphous materials of all sorts, they were 1% high and 2% for 50 bond lengths, and 1% high and 13% for 53 coordination numbers. No formation energy or thermal conductivity was compared.", "properties": {"density": {"bar": "met", "least_change_taken_as_resolved": "12%"}, "Young's modulus": {"bar": "missed, with an error in a change of 21% (23% among films), against a bar of 11% and 64% for predicting no change", "least_change_taken_as_resolved": "26%"}, "refractive index": {"bar": "missed, with an error in a change of 4.1% among films, against a bar of 3.5% and 19% for predicting no change", "least_change_taken_as_resolved": "7%"}, "dielectric constant κ": {"bar": "missed, with an error in a change of 37% (45% among films), against a bar of 15% and 90% for predicting no change", "least_change_taken_as_resolved": "57%"}, "Tauc gap": {"bar": "missed, with an error in a change of 23%, against a bar of 9% and 39% for predicting no change", "least_change_taken_as_resolved": "26%"}, "mean bond length": {"bar": "missed, with an error in a change of 2.7% among films, against a bar of 2% and 22% for predicting no change", "least_change_taken_as_resolved": "4%"}, "mean coordination number": {"bar": "missed, with an error in a change of 13% (15% among films), against a bar of 10% and 69% for predicting no change", "least_change_taken_as_resolved": "17%"}}}, "atoms_in_the_cell": {"Lu": 14, "O": 60, "Y": 26}, "density_g_per_cm3": 6.366, "youngs_modulus_gpa": 117.711, "mean_coordination": 5.975, "mean_bond_length_angstrom": 2.261, "formation_energy_ev_per_atom": -3.801, "bulk_modulus_gpa": 104.394, "shear_modulus_gpa": 44.857, "failures": [], "structure_from_the_learned_potential": {"cubic_cell_side_angstrom": 11.421, "positions_angstrom": {"Lu": [[4.191, 2.128, 0.287], [9.082, 6.391, 9.886], [8.628, 1.031, 8.536], [9.483, 4.078, 6.324], [8.269, 7.127, 6.79], [1.848, 5.372, 11.054], [2.49, 2.868, 8.314], [7.55, 3.18, 0.313], [1.182, 2.423, 1.776], [5.877, 11.032, 6.229], [1.381, 0.31, 10.778], [2.416, 9.384, 5.38], [7.762, 6.103, 3.15], [1.071, 4.024, 4.648]], "O": [[7.329, 4.968, 10.395], [5.933, 6.484, 6.715], [1.861, 9.852, 9.762], [9.577, 5.6, 7.915], [2.555, 0.814, 1.11], [8.234, 5.609, 5.293], [9.425, 10.245, 2.739], [9.801, 8.308, 5.982], [9.75, 7.016, 3.029], [2.335, 5.665, 3.763], [4.283, 1.068, 7.007], [11.357, 5.345, 5.928], [10.725, 2.771, 5.124], [5.005, 6.933, 9.753], [7.564, 7.383, 8.777], [9.884, 2.536, 7.747], [3.865, 8.694, 3.866], [10.74, 10.822, 5.277], [3.509, 1.277, 9.767], [6.956, 9.077, 6.358], [4.333, 3.933, 8.794], [0.927, 6.861, 0.956], [1.872, 2.668, 6.275], [10.941, 1.228, 2.53], [10.696, 7.913, 8.935], [11.369, 10.448, 0.432], [11.405, 4.097, 2.678], [2.667, 3.65, 0.713], [6.863, 3.514, 7.447], [1.152, 7.9, 6.494], [7.839, 3.088, 4.513], [8.035, 10.371, 0.124], [8.949, 1.887, 10.449], [7.504, 0.276, 5.073], [1.037, 8.644, 3.71], [1.261, 4.38, 9.041], [7.376, 8.299, 3.734], [1.805, 7.053, 9.763], [3.071, 9.181, 1.11], [4.239, 9.473, 6.805], [5.623, 5.773, 3.8], [4.932, 0.076, 4.306], [4.815, 9.809, 9.742], [0.066, 1.891, 0.005], [8.119, 1.719, 1.858], [10.108, 11.195, 8.035], [10.736, 5.019, 10.763], [2.199, 11.217, 4.032], [5.522, 3.804, 1.189], [8.626, 4.513, 1.85], [7.01, 7.07, 1.343], [6.677, 0.146, 8.326], [2.46, 2.831, 3.464], [0.951, 1.486, 8.831], [3.606, 6.324, 0.811], [6.129, 1.926, 10.596], [1.581, 10.793, 6.86], [9.704, 7.566, 0.169], [5.002, 2.939, 4.281], [5.307, 0.48, 1.389]], "Y": [[3.333, 1.513, 4.989], [10.885, 3.055, 9.723], [5.683, 5.912, 0.283], [3.413, 8.289, 10.619], [11.203, 7.186, 4.723], [5.771, 8.482, 8.248], [9.574, 2.843, 3.197], [3.744, 10.725, 2.462], [8.447, 8.703, 1.553], [2.507, 7.479, 2.451], [8.678, 9.921, 4.799], [5.515, 2.103, 8.513], [0.499, 6.284, 8.001], [5.58, 7.808, 4.832], [6.536, 1.438, 3.455], [0.126, 10.682, 3.246], [6.208, 11.158, 10.881], [11.169, 9.47, 7.358], [10.496, 5.724, 1.43], [6.32, 4.309, 5.411], [11.42, 1.164, 6.639], [0.198, 8.464, 10.883], [6.025, 5.304, 8.595], [3.934, 4.393, 2.828], [9.662, 0.447, 0.768], [3.193, 10.892, 8.318]]}}, "structure_relaxed_by_dft": {"cubic_cell_side_angstrom": 11.427, "positions_angstrom": {"Lu": [[4.212, 2.127, 0.287], [9.081, 6.379, 9.925], [8.628, 1.006, 8.556], [9.412, 4.061, 6.343], [8.291, 7.162, 6.811], [1.824, 5.356, 11.041], [2.518, 2.845, 8.313], [7.57, 3.178, 0.321], [1.18, 2.437, 1.784], [5.892, 11.038, 6.22], [1.396, 0.305, 10.784], [2.42, 9.385, 5.38], [7.769, 6.072, 3.162], [1.054, 4.029, 4.676]], "O": [[7.343, 4.967, 10.416], [5.893, 6.496, 6.727], [1.836, 9.848, 9.723], [9.559, 5.587, 7.942], [2.566, 0.824, 1.127], [8.189, 5.646, 5.319], [9.444, 10.251, 2.735], [9.834, 8.335, 5.988], [9.75, 7.007, 3.044], [2.316, 5.68, 3.777], [4.292, 1.096, 7.008], [11.32, 5.357, 5.937], [10.7, 2.764, 5.137], [5.005, 6.925, 9.771], [7.551, 7.379, 8.805], [9.887, 2.517, 7.765], [3.882, 8.713, 3.843], [10.766, 10.841, 5.274], [3.537, 1.259, 9.77], [6.98, 9.083, 6.361], [4.37, 3.927, 8.8], [0.932, 6.871, 0.961], [1.865, 2.666, 6.275], [10.943, 1.231, 2.531], [10.689, 7.902, 8.936], [11.384, 10.448, 0.44], [11.404, 4.104, 2.694], [2.679, 3.661, 0.716], [6.907, 3.532, 7.431], [1.168, 7.9, 6.495], [7.809, 3.162, 4.485], [8.024, 10.387, 0.131], [8.963, 1.884, 10.469], [7.529, 0.311, 5.072], [1.035, 8.649, 3.709], [1.273, 4.373, 9.024], [7.392, 8.321, 3.726], [1.799, 7.055, 9.753], [3.039, 9.192, 1.094], [4.256, 9.486, 6.785], [5.603, 5.791, 3.796], [4.941, 0.094, 4.29], [4.796, 9.797, 9.741], [0.069, 1.888, 11.424], [8.131, 1.716, 1.877], [10.125, 11.182, 8.055], [10.787, 5.026, 10.767], [2.204, 11.22, 4.021], [5.538, 3.788, 1.2], [8.641, 4.516, 1.836], [7.013, 7.061, 1.339], [6.653, 0.116, 8.336], [2.459, 2.842, 3.477], [0.96, 1.474, 8.836], [3.611, 6.313, 0.836], [6.151, 1.919, 10.585], [1.602, 10.819, 6.849], [9.72, 7.567, 0.191], [4.983, 2.955, 4.293], [5.321, 0.474, 1.379]], "Y": [[3.329, 1.508, 4.983], [10.896, 3.045, 9.723], [5.681, 5.901, 0.286], [3.405, 8.277, 10.621], [11.208, 7.194, 4.724], [5.769, 8.477, 8.254], [9.576, 2.845, 3.205], [3.751, 10.732, 2.452], [8.443, 8.707, 1.561], [2.51, 7.491, 2.453], [8.707, 9.945, 4.797], [5.554, 2.113, 8.501], [0.478, 6.269, 7.996], [5.59, 7.825, 4.824], [6.53, 1.473, 3.455], [0.143, 10.689, 3.228], [6.199, 11.153, 10.869], [11.215, 9.473, 7.391], [10.516, 5.735, 1.442], [6.264, 4.34, 5.421], [11.426, 1.16, 6.637], [0.2, 8.466, 10.89], [6.056, 5.311, 8.6], [3.916, 4.411, 2.815], [9.666, 0.437, 0.781], [3.207, 10.896, 8.314]]}}, "run_times": ["melt and quench on the learned potential PET-MAD-S 1.6 (with VASP's single points, to correct its pressure), 6 runs (100 atoms): 8,346 to 21,995 s each on 4 vCPUs (AMD EPYC).", "r²SCAN+rVV10 relaxation in VASP, 6 runs (100 atoms): 1,856 to 4,760 s each on 16 vCPUs (AMD EPYC).", "r²SCAN response to a field in VASP, 4 runs (100 atoms): 1,963 to 5,810 s each on 16 vCPUs (AMD EPYC, Intel Xeon).", "r²SCAN+rVV10 force constants in VASP, 4 runs (100 atoms): 876 to 1,815 s each on 16 vCPUs (AMD EPYC).", "r²SCAN+rVV10 elastic constants in VASP, 6 runs (100 atoms): 1,490 to 3,581 s each on 16 vCPUs (AMD EPYC, Intel Xeon).", "HSE06 levels in VASP, 4 runs (100 atoms): 759 to 1,000 s each on 16 vCPUs (AMD EPYC).", "r²SCAN optical spectrum in VASP, 4 runs (100 atoms): 1,526 to 1,884 s each on 16 vCPUs (AMD EPYC, Intel Xeon)."]}